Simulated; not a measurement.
{"formula": "BaY2In3", "space_group": "P4/mmm", "property": "relaxed structure and formation energy", "method": {"name": "r²SCAN", "program": "dft", "known_error": "On alloys and other crystals with few anions or none in our tests, it missed measured formation enthalpies by 0.05 eV per atom and volumes by 1.5% on average. Its competing phases and elements may have used any of our builds. Put on one zero, their energies agreed within 0.13 meV per atom in nine of ten, but about one magnetic run in fifty ended in another state."}, "notes": ["A learned potential took the relaxation's first steps, and DFT finished it. No distortion of lower symmetry was looked for, except any that an order of spins or orbitals brings, so the crystal may be unstable against one.", "The hull is built from a list of measured and predicted phases of these elements, in the same method. Most of those were relaxed by a learned potential and then loosely by DFT, which in a few left the potential's cell as it was.", "In our tests the cohesive energies of 22 transition metals missed by 0.4 eV per atom on average, and a compound carries its elements' errors in proportion.", "The states at the Fermi level are averaged over about 0.1 eV.", "A label such as In1 counts that element's sites, in the structure's order.", "Our list of phases has no other structure of this formula, so none was compared."], "structure": {"cell": {"a": 3.881, "c": 11.956}, "sites": [["Ba", "1a", 0, 0, 0], ["Y", "2g", 0, 0, 0.3479], ["In", "1d", 0.5, 0.5, 0.5], ["In", "2h", 0.5, 0.5, 0.2044]], "relaxed_in": "r²SCAN", "before_relaxation": {"source": "a calculated one from the Alexandria database", "space_group": "P4/mmm", "cell": {"a": 3.874, "c": 12.093}, "sites": [["Ba", "1a", 0, 0, 0], ["Y", "2g", 0, 0, 0.3483], ["In", "1d", 0.5, 0.5, 0.5], ["In", "2h", 0.5, 0.5, 0.2027]]}}, "values": {"formation_energy_eV_per_atom": -0.581, "energy_above_hull_meV_per_atom": 31, "cohesive_energy_eV_per_atom": 3.49, "band_gap_eV": 0.0, "states_at_fermi_level_per_eV_per_atom": 0.63, "unenhanced_sommerfeld_coefficient_mJ_per_K2_per_mol_of_atoms": 1.47, "density_g_per_cm3": 6.08, "volume_Å3_per_atom": 30.01, "magnetic_order": "none", "dimensions_of_bonding": 3, "is_polar": false, "nearest_neighbours_Å": {"Y–In": 3.24, "Ba–In": 3.68}, "neighbours": {"Ba": "8 In at 3.68 Å and 4 Ba at 3.88 Å", "Y": "8 In (4 at 3.24 and 4 at 3.29 Å) and 1 Y at 3.64 Å", "In1": "8 Y at 3.29 Å and 2 In at 3.53 Å", "In2": "4 Y at 3.24 Å, 1 In at 3.53 Å and 4 Ba at 3.68 Å"}, "lowest_mixture_of_other_formulas": [{"formula": "Y3In2", "space_group": "I4/mcm", "share_of_atoms": 0.556, "formation_energy_eV_per_atom": -0.592, "structure_is_by_analogy": true}, {"formula": "BaIn2", "space_group": "Imma", "share_of_atoms": 0.333, "formation_energy_eV_per_atom": -0.655, "structure_is_from": "the Materials Project"}, {"formula": "BaIn", "space_group": "Cmcm", "share_of_atoms": 0.111, "formation_energy_eV_per_atom": -0.579, "structure_is_from": "the Materials Project"}], "energy_above_that_mixture_meV_per_atom": 31}, "notes_on_the_results": {"notes": ["The formation energy is relative to bcc Ba, hcp Y (ferromagnetic in r²SCAN, unlike the real metal; the moments lower that metal by about 40 meV per Y atom) and tetragonal In.", "The relaxed crystal is itself among the listed phases, one from Alexandria.", "No lower state came from starting with parallel or opposed spins."]}, "run_times": {"relaxation_and_ground_state": ["The learned potential PET-MAD, first guess at the structure, which DFT may not use (6 atoms): 12 s on 4 vCPUs (AMD EPYC).", "r²SCAN single point, 13 runs: from 7 s (6 atoms, 243 k-points, light settings) to 18 s (12 atoms, 100 k-points, spin-polarised, light settings) on 4 vCPUs (AMD EPYC), summing to 2.6 min.", "r²SCAN single point (12 atoms, 128 k-points, spin-polarised, light settings): 10 s on 16 vCPUs (AMD EPYC).", "r²SCAN relaxation (6 atoms, 196 k-points, 4 steps): 12 s on 4 vCPUs (AMD EPYC).", "r²SCAN single point with band energies (6 atoms, 256 k-points, bands at 126 k-points): 11 s on 4 vCPUs (AMD EPYC).", "Together these used 15 vCPU-minutes."]}}